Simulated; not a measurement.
{"formula": "SnAs2", "space_group": "Pa-3", "property": "electric field gradients and quadrupole couplings", "method": {"name": "r²SCAN+rVV10", "program": "dft", "known_error": "In our tests on 74 crystals, 83 quadrupole couplings of various elements lay typically 10% from the measured ones, and within 25% four times in five, though small ones can be far off."}, "notes": ["The gradients are for atoms at rest. Vzz is the tensor's principal value of largest size. A coupling is the size of eQVzz/h, for the isotope's tabulated quadrupole moment Q (Stone, IAEA, INDC(NDS)-0833, 2021).", "Spin–orbit coupling is left out, which can move the gradients at and beside Sn. In our tests it moved some heavy elements' by next to nothing, and Bi's in Bi₂Se₃ by over half."], "caution": "Some of these results are doubtful; see the notes after them.", "structure": {"cell": {"a": 6.589}, "sites": [["Sn", "4a", 0, 0, 0], ["As", "8c", 0.3953, 0.3953, 0.3953]], "relaxed_in": "r²SCAN+rVV10", "starting_structure": "a calculated one, made by putting other elements into a structure from the Materials Project or the Crystallography Open Database and relaxing it with the learned potential PET-OMat"}, "values": {"sites": {"Sn": {"Vzz_1e21_V_per_m2": 0.09, "asymmetry": 0.0}, "As": {"Vzz_1e21_V_per_m2": 9.5, "asymmetry": 0.0, "Vzz_axis": "along ⟨111⟩ (towards a neighbouring As)", "isotope": "75As", "quadrupole_coupling_size_MHz": 71.5, "highest_NQR_line_MHz": 35.7}}}, "ground_state": {"method": "r²SCAN+rVV10", "program": "dft", "energy_above_hull_meV_per_atom": 23, "magnetic_order": "none"}, "notes_on_the_results": {"notes": ["Among the atoms of As, Vzz lies along 4 different directions.", "By Löwdin's projections, As's p orbital along the axis of Vzz holds 1.02 electrons, and the two across it 1.23 each on average. These counts move charge from anions to cations, so they compare only between sites with like neighbours, and to about 0.03 electron. In our tests such counts followed large changes of a gradient, but not always those of about 10%.", "At Sn, a coarser mesh of k-points may change the gradient by up to a quarter, or by 0.04 × 10²¹ V/m² where it is small.", "The remaining notes are on the crystal's structure and ground state.", "Another structure of this formula, one built by analogy with a form of GeAs₂, in space group Pbam, lies 5 meV per atom below the crystal."]}, "run_times": {"this_property": ["r²SCAN+rVV10 single point with electric field gradients, 2 runs (12 atoms): 9 s (432 k-points) and 10 s (686 k-points) on 16 vCPUs (AMD EPYC).", "r²SCAN+rVV10 single point (12 atoms, 432 k-points): 11 s on 16 vCPUs (AMD EPYC).", "Together these used 8.0 vCPU-minutes."]}}